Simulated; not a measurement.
{"formula": "La3MnFe8", "space_group": "R3m", "property": "plasma frequency and Fermi velocity", "method": {"name": "r²SCAN", "program": "The DFT code and BoltzTraP2 26.3.1", "known_error": "In our tests on 28 metals, its plasma frequencies missed the measured ones by 13% in the median and were mostly too high, most of all in the magnets Fe and FeSn, at 1.7 and 2.6 times the measured."}, "notes": ["BoltzTraP2 interpolated the bands from 290 irreducible k-points. The sums over the Fermi surface are at 300 K, without spin–orbit coupling. The plasma frequency is Drude's, unscreened. All electrons are taken to have one mean free path λ, which isn't calculated. Correlations that make electrons heavier are left out.", "These are the figures of the magnetic order that is given, and can change much with that order.", "The remaining notes are on the crystal's structure and ground state.", "r²SCAN puts the magnetic metals Cr, Fe and Co too low in energy beside many of their compounds, so one that has been made can seem unstable, most of all where that element is among its competing phases.", "r²SCAN can give a metal moments that are too large, or that the real one lacks, and can choose the wrong order."], "values": {"plasma_frequency_eV": 2.16, "rms_fermi_velocity_1e5_m_per_s": 2.12, "resistivity_times_mean_free_path_1e-16_ohm_m2": 26.5, "lowest_plasma_frequency_eV": 1.67, "highest_plasma_frequency_eV": 2.37, "resistivity_times_mean_free_path_along_best_axis_1e-16_ohm_m2": 22.2, "resistivity_times_mean_free_path_along_worst_axis_1e-16_ohm_m2": 43.3, "spin_polarisation_of_current_percent": 20}, "structure": {"cell": {"a": 5.212, "c": 25.559}, "sites": [["La", "3a", 0, 0, 0], ["La", "3a", 0, 0, 0.1291], ["La", "3a", 0, 0, 0.5101], ["Mn", "3a", 0, 0, 0.6324], ["Fe", "3a", 0, 0, 0.3173], ["Fe", "3a", 0, 0, 0.8187], ["Fe", "9b", 0.1667, 0.8333, 0.904], ["Fe", "9b", 0.1703, 0.8297, 0.3972]], "relaxed_in": "r²SCAN", "starting_structure": "a guess, made by putting other elements into a known structure and scaling its cell"}, "ground_state": {"method": "r²SCAN", "program": "dft", "energy_above_hull_meV_per_atom": 196, "magnetic_order": "ferromagnetic"}, "notes_on_the_results": {"notes": ["The plasma frequency is 2.37 eV in the ab plane and 1.67 along c, with a root mean square of 2.16.", "The resistivity times λ is 22.2 × 10⁻¹⁶ Ω m² in the ab plane and 43.3 along c, with a harmonic mean of 26.5.", "The mean plasma frequency is 1.67 eV for the majority spin and 1.37 eV for the minority spin, which add in squares. In these sums the two spins have 0.13 and 0.53 states per eV and atom, with root-mean-square velocities of 3.69 and 1.50 × 10⁵ m/s. With one relaxation time, the current's spin polarisation is 20%, in favour of the majority spin."]}, "run_times": {"this_property": ["r²SCAN single point with band energies, 5 runs (12 atoms, 512 k-points, spin-polarised): from 34 s (bands at 132 k-points) to 1.7 min (bands at 320 k-points) on 16 vCPUs, summing to 5.5 min.", "BoltzTraP2, band interpolation and Boltzmann transport, 3 runs (12 atoms, 18 bands): from 5 s (48 irreducible k-points) to 7 s (290 irreducible k-points) on 4 vCPUs (AMD EPYC), summing to 18 s.", "Together these used 88 vCPU-minutes."]}}